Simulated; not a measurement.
{"formula": "PtSn2Bi2Se2", "space_group": "C2/m", "property": "relaxed structure and formation energy", "method": {"name": "r²SCAN+rVV10", "program": "dft", "known_error": "On layered crystals in our tests, it missed measured formation enthalpies by 0.08 eV per atom and volumes by 1.9% on average. Its competing phases and elements may have used any of our builds. Put on one zero, their energies agreed within 0.13 meV per atom in nine of ten, but about one magnetic run in fifty ended in another state."}, "notes": ["The values with spin–orbit coupling rest on a further run, with no atom moved. All the others leave it out. In our tests on four compounds of Pb, formation energies lay 0.12 eV per atom below measured enthalpies on average without the coupling, and 0.03 below with it.", "The hull is built from a list of measured and predicted phases of these elements, in the same method. Most of those were relaxed by a learned potential and then loosely by DFT, which in a few left the potential's cell as it was.", "In our tests the cohesive energies of 22 transition metals missed by 0.4 eV per atom on average, and a compound carries its elements' errors in proportion.", "Without spin–orbit coupling, which lowers free atoms of Tl, Pb, Bi and Po, the cohesive energy is too high.", "The states at the Fermi level are averaged over about 0.1 eV.", "Our list of phases has no other structure of this formula, so none was compared."], "values": {"formation_energy_eV_per_atom": -0.305, "energy_above_hull_meV_per_atom": 112, "cohesive_energy_eV_per_atom": 3.67, "band_gap_eV": 0.0, "states_at_fermi_level_per_eV_per_atom": 0.42, "unenhanced_sommerfeld_coefficient_mJ_per_K2_per_mol_of_atoms": 0.99, "density_g_per_cm3": 8.85, "volume_Å3_per_atom": 27.03, "magnetic_order": "none", "formation_energy_with_spin_orbit_eV_per_atom": -0.283, "band_gap_with_spin_orbit_eV": 0.0, "states_at_fermi_level_with_spin_orbit_per_eV_per_atom": 0.56, "dimensions_of_bonding": 2, "is_polar": false, "nearest_neighbours_Å": {"Pt–Sn": 2.67, "Sn–Se": 2.73, "Pt–Bi": 2.75}, "neighbours": {"Pt": "2 Sn at 2.67 Å and 4 Bi at 2.75 Å", "Sn": "1 Pt at 2.67 Å, 2 Se at 2.73 Å, 1 Bi at 3.28 Å and 2 Sn at 3.40 Å", "Bi": "2 Pt at 2.75 Å, 3 Se (1 at 2.93 and 2 at 3.46 Å) and 1 Sn at 3.28 Å", "Se": "2 Sn at 2.73 Å and 3 Bi (1 at 2.93 and 2 at 3.46 Å)"}, "shortest_distances_of_other_pairs_Å": {"Bi–Bi": 3.78}, "lowest_mixture_of_other_formulas": [{"formula": "PtSn", "space_group": "P6_3/mmc", "share_of_atoms": 0.286, "formation_energy_eV_per_atom": -0.615, "structure_is_from": "the Materials Project"}, {"formula": "SnSe", "space_group": "Pnma", "share_of_atoms": 0.286, "formation_energy_eV_per_atom": -0.478, "structure_is_from": "the Materials Project"}, {"formula": "Bi2Se3", "space_group": "R-3m", "share_of_atoms": 0.238, "formation_energy_eV_per_atom": -0.439, "structure_is_from": "the Materials Project"}, {"formula": "Bi", "share_of_atoms": 0.191}], "energy_above_that_mixture_meV_per_atom": 112}, "structure": {"cell": {"a": 12.469, "b": 4.005, "c": 9.196, "beta": 124.51}, "sites": [["Pt", "2a", 0, 0, 0], ["Sn", "4i", 0.257, 0, 0.1547], ["Bi", "4i", 0.4508, 0, 0.7642], ["Se", "4i", 0.1704, 0, 0.6041]], "relaxed_in": "r²SCAN+rVV10", "before_relaxation": {"source": "a calculated one from the Alexandria database", "space_group": "C2/m", "cell": {"a": 12.598, "b": 4.149, "c": 9.271, "beta": 124.63}, "sites": [["Pt", "2a", 0, 0, 0], ["Sn", "4i", 0.2575, 0, 0.1546], ["Bi", "4i", 0.4425, 0, 0.7664], ["Se", "4i", 0.1667, 0, 0.603]]}}, "notes_on_the_results": {"notes": ["DFT reaches this structure both by itself and after a learned potential has taken the relaxation's first steps. No distortion of lower symmetry was looked for, except any that an order of spins or orbitals brings, so the crystal may be unstable against one.", "Through its 3 Se, Bi shares edges with 2 Bi, and corners with 2 Bi (Bi–Se–Bi 71°). That count leaves out Pt and Sn.", "The strongest bonds, judged by their lengths, form layers, and the shortest contact between those is Bi–Se at 3.46 Å.", "The formation energy is relative to fcc Pt, grey Sn, rhombohedral Bi and trigonal Se.", "No moments survive from a start with parallel spins. The first, coarse run had moments, which died in the relaxation."]}, "run_times": {"relaxation_and_ground_state": ["The learned potential PET-MAD, first guess at the structure, which DFT may not use (7 atoms): 10 s on 4 vCPUs (Intel Xeon).", "r²SCAN+rVV10 single point, 3 runs (7 atoms): from 10 s (180 k-points, light settings) to 17 s (48 k-points, spin-polarised) on 4 vCPUs, summing to 42 s.", "r²SCAN+rVV10 single point (7 atoms, 180 k-points, spin-polarised, light settings): 10 s on 16 vCPUs (Intel Xeon).", "r²SCAN+rVV10 relaxation, 5 runs (7 atoms): from 6 s (81 k-points, 5 steps) to 47 s (200 k-points, spin-polarised, 12 steps) on 16 vCPUs (AMD EPYC), summing to 2.2 min.", "r²SCAN+rVV10 single point with band energies (7 atoms, 240 k-points, bands at 347 k-points): 17 s on 16 vCPUs (Intel Xeon).", "r²SCAN+rVV10 single point with density of states (7 atoms, 108 k-points, 864-point k-mesh for the density of states): 9 s on 16 vCPUs (AMD EPYC).", "r²SCAN+rVV10+SOC single point with density of states (7 atoms, 108 k-points, 864-point k-mesh for the density of states): 24 s on 16 vCPUs (AMD EPYC).", "Together these used 54 vCPU-minutes."]}}